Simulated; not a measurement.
{"formula": "Li3NpSn2Se6", "space_group": "C2/m", "property": "magnetic ground state among collinear orders", "method": {"name": "r²SCAN", "program": "dft", "known_error": "On compounds of Ce, Yb and the actinides in our tests, it told rightly whether a magnet has a net moment or is an antiferromagnet in 29 of 41, and gave moments to 30 of 43 that have no magnetic order."}, "notes": ["The moments are spins alone, and a site's is that within a sphere whose radius is about 0.4 of its atom's shortest bond.", "A label such as Se1 counts that element's sites, in the structure's order.", "The values with spin–orbit coupling rest on a further run, with no atom moved and the spins started along c. All the others leave it out. A small change in an actinide's spin doesn't show that the coupling matters little.", "A partly filled 5f shell has several states in r²SCAN, and a calculation can end in one that is up to 0.1 eV per atom above the lowest, with another gap and another ranking of the magnetic orders.", "The moments on neptunium are the spins alone, without the orbital moment, which opposes the spin and is usually as large or larger. The real moments on neptunium, and their order, may be quite different, or they may vanish.", "r²SCAN puts the filled 5f levels of neptunium too high and the empty ones too low, which can close a gap.", "r²SCAN can give a metal moments that are too large, or that the real one lacks, and can choose the wrong order."], "caution": "Some of these results are doubtful; see the notes after them.", "structure": {"cell": {"a": 7.14, "b": 12.333, "c": 6.857, "beta": 110.48}, "sites": [["Li", "2a", 0, 0, 0], ["Li", "4g", 0, 0.3268, 0], ["Np", "2d", 0, 0.5, 0.5], ["Sn", "4h", 0, 0.1655, 0.5], ["Se", "4i", 0.2618, 0, 0.7533], ["Se", "8j", 0.2478, 0.3382, 0.756]], "relaxed_in": "r²SCAN", "starting_structure": "a calculated one from the Alexandria database"}, "values": {"magnetic_order": "antiferromagnetic", "kind_of_order_is_decided_in_this_method": true, "net_moment_μB_per_formula_unit": 0.0, "site_moments_μB": {"Np": [3.09, -3.09], "Se1": [0.05, -0.05], "Se2": [0.05, -0.05]}, "with_spin_orbit": {"sizes_of_spin_moments_μB": {"Np": 2.91}}, "without_it_on_the_same_k_points": {"sizes_of_spin_moments_μB": {"Np": 3.09}}, "list_of_orders": [{"order": "the ground state's order (spins opposed in none of the Np–Np pairs at 6.86 Å and 2/3 at 7.13 Å)", "energy_meV_per_magnetic_atom": -178}, {"order": "spins opposed in all of the Np–Np pairs at 6.86 Å and 2/3 at 7.13 Å", "energy_meV_per_magnetic_atom": -176}, {"order": "parallel spins", "energy_meV_per_magnetic_atom": 0}, {"order": "spins opposed in all of the Np–Np pairs at 6.86 Å and none at 7.13 Å", "energy_meV_per_magnetic_atom": 1.3}]}, "ground_state": {"method": "r²SCAN", "program": "dft", "energy_above_hull_meV_per_atom": 49}, "notes_on_the_results": {"notes": ["By their coarse meshes of k-points, the list's energies can be several meV off.", "Spins are parallel out to 6.86 Å, and opposed in 2/3 of the Np–Np pairs at 7.13 Å and in all at 7.98 Å. The spins form alternating (110) layers, 5.9 Å apart. With its spins parallel, the net moment is 2.93 μB per formula unit, which counts the spin outside the spheres too.", "This is the lowest state found from six collinear starts. The list's distances and energies, per Np, are from rougher runs with fewer k-points, on the structure relaxed from parallel spins. With the two compared states relaxed and with the full k-points, this state lies 9.4 meV per Np below parallel spins. The list leaves out further states, from −2.3 up.", "The list's differences are far larger than the final runs', so its states probably have other fillings of the orbitals, and those differences aren't couplings of the spins."]}}